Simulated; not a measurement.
{"formula": "CsPb2Br5", "space_group": "I4/mcm", "property": "the gap in a hybrid that is tuned to an exact condition in this crystal", "method": {"name": "an optimally tuned hybrid, starting from the crystal as relaxed in r²SCAN+rVV10", "program": "Our DFT code; Quantum ESPRESSO 7.5 and the patched development version 8.0dev_s227 for the tuning; Wannier90 4.0.3", "run_in": "an optimally tuned hybrid with spin–orbit coupling", "in_general": "It is a PBE-based variant of Wing et al.'s hybrid (arXiv:2012.03278). Exact exchange has a share 1/ε∞ at long range. At short range it is tuned until removing an electron from a valence Wannier function costs its level's depth. Elements beyond Ni bring spin–orbit coupling. On 16 simple solids' measured cells, ours missed measured gaps by 0.13 eV on average, 0.4 at worst, allowing for omitted zero-point motion. Quantum ESPRESSO gives the energies, Wannier90 the function, pydefect the images' term and our DFT code the bands. Our own scripts find the share and the function's level and spread, and take spin–orbit coupling and off-mesh edges from a simpler hybrid.", "caveats": ["With r²SCAN's permittivity in place of a hybrid's, this version's gaps lay 0.1 eV under the published method's on average in 16 solids, and 0.3 eV under at most."]}, "notes": ["The crystal as relaxed in r²SCAN+rVV10 was calculated, with no atom moved, in a hybrid based on PBE whose share of exact exchange changes smoothly with the distance between electrons, from one value to another, and is half-way at 1.3 Å. That distance, set by a range parameter of 0.2 per bohr, is held fixed. Quantum ESPRESSO and Wannier90 tuned the share, and our DFT code gave the bands.", "The share at short range was tuned on a Wannier function of the topmost isolated valence bands (15 per formula unit), the one whose mean level was highest in a first trial. Its centre is at Br, and its spread is 2.47 Å².", "None of the solids behind this hybrid's stated error has an element beyond Ba, so its error here may be larger."], "values": {"band_gap_by_the_optimally_tuned_hybrid_in_eV": 4.14, "excess_of_the_least_direct_gap_over_the_band_gap_by_the_optimally_tuned_hybrid_in_eV": 0.22, "tuned_share_of_exact_exchange_at_short_range_in_%": 38.3, "spread_of_the_Wannier_function_that_it's_tuned_on_in_Å²": 2.47}, "structure": {"cell": {"a": 8.452, "c": 14.983}, "sites": [["Cs", "4a", 0, 0, 0.25], ["Pb", "8h", 0.1653, 0.6653, 0], ["Br", "4c", 0, 0, 0], ["Br", "16l", 0.1527, 0.6527, 0.3691]], "relaxed_in": "r²SCAN+rVV10", "starting_structure": "a calculated one from the Materials Project"}, "notes_on_the_results": {"notes": ["At long range the share is 22.6%, the inverse of the electronic permittivity, which by perturbation theory in r²SCAN is 4.43, the mean of the principal values 3.69, 4.80 and 4.80.", "In exact theory, taking an electron out of the highest filled level costs just that level's depth. A solid's bands are too spread out to show whether a hybrid obeys this, so it is asked of the function. In a cell of 32 atoms, with 0.45 eV added for the hole's periodic images, taking the electron out cost 0.21 eV more than the depth at a share of 29%, and 0.04 eV less than the depth at a share of 40%. A straight line through those gives the tuned share, 38.3%. An error of a tenth in the images' term would move that by 2.0 points.", "Band gap in the tuned hybrid, with spin–orbit coupling: 4.14 eV, indirect, from a point near k = (0.53, 0, 0.02) to the zone-boundary point k = (0, 0, 1). The least direct gap is 4.36 eV, at a point near k = (0.07, 0.07, 1). Without the coupling the band gap is 4.75 eV. The change that the coupling makes was found on a coarser k-mesh. Here k is in the reciprocal axes of the conventional cell."]}, "run_times": {"this_calculation": ["Our DFT code, r²SCAN DFPT permittivity and Born charges with their ground state (16 atoms, 16 k-points, further k-points of its own for the field's response): 13 s on 16 vCPUs (AMD EPYC).", "pydefect, image-charge correction: 2 s on 4 vCPUs (Intel Xeon).", "Our DFT code, PBE-based global hybrid single point with band energies, 2 runs (16 atoms): 81 s (2×2×2 k-mesh, bands at 4 k-points) and 2.2 min (16 k-points, bands at 5 k-points) on 16 vCPUs.", "Our DFT code, range-separated hybrid single point, 2 runs (16 atoms): 50 s (2×2×2 k-mesh) and 95 s (16 k-points) on 16 vCPUs.", "Our DFT code, r²SCAN+SOC single point with band energies (16 atoms, 16 k-points, with a search for the band edges over many further k-points): 30 s on 16 vCPUs (AMD EPYC).", "Our DFT code, PBE-based global hybrid+SOC single point with band energies (16 atoms, 2×2×2 k-mesh, bands at 3 k-points): 6.4 min on 32 vCPUs (Intel Xeon)."]}}